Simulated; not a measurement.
{"material": "amorphous Al₆₁Hf₃₉ oxide", "family": "amorphous high-κ oxides", "design": {"base": "Al", "second": "Hf", "second_percent": 39, "third": null, "third_percent": 0, "fourth": null, "fourth_percent": 0, "nitrogen": 0}, "nominal_atomic_percent": {"Al": 22.63, "Hf": 14.47, "O": 62.89}, "method": "One cell of this glass, which learned potentials quenched from the melt and DFT then relaxed. One cell's values scatter about the glass's. Springs kept the hot anions from pairing. So fast a quench leaves more disorder than a real glass has, and the composition may really crystallise or unmix. VASP then calculated the cells in r²SCAN+rVV10 at one k-point, without spin. A cell counts as relaxed if no force is over 0.15 eV/Å. A learned potential proposes how the ions follow a strain or a field, and directions in which it slides are pinned. That can leave one cell's modulus a fifth too high. The moduli are Voigt's averages, an upper bound. Neighbours are counted within 1.32 times the cation's usual distance to its three nearest anions, and their means are over the cations. The mean bond length averages each kind of bond's median. The formation energy is from the elements' crystals and molecules, whose runs had their own cutoff and k-meshes, with no correction. The electrons' responses are plain r²SCAN's. The spectrum is of independent electrons on a finer mesh, with the empty bands raised by HSE06's shift. Tauc's line is fitted where α is 30,000 to 200,000 per cm, and no gap is given where it ends well below the cells' lowest transitions. The index is at 633 nm, from ε∞ in a finite field, with that spectrum's dispersion.", "check_against_measurements": {"summary": "Against measurements on dense films and bulk glasses of oxides and oxynitrides, this method's mean error, and its root-mean-square error in a change, were: density 1% low and 5% (45 cases); Young's modulus 18% low and 21% (29 cases); index 1% high and 3% (34 cases); dielectric constant κ 3% low and 37% (76 cases); Tauc gap 13% low and 23% (31 cases, and 1 with no value). Over amorphous materials of all sorts, they were 1% high and 2% for 50 bond lengths, and 1% high and 13% for 53 coordination numbers. No formation energy or thermal conductivity was compared.", "properties": {"density": {"bar": "met", "least_change_taken_as_resolved": "12%"}, "Young's modulus": {"bar": "missed, with an error in a change of 21% (23% among films), against a bar of 11% and 64% for predicting no change", "least_change_taken_as_resolved": "26%"}, "refractive index": {"bar": "missed, with an error in a change of 4.1% among films, against a bar of 3.5% and 19% for predicting no change", "least_change_taken_as_resolved": "7%"}, "dielectric constant κ": {"bar": "missed, with an error in a change of 37% (45% among films), against a bar of 15% and 90% for predicting no change", "least_change_taken_as_resolved": "57%"}, "Tauc gap": {"bar": "missed, with an error in a change of 23%, against a bar of 9% and 39% for predicting no change", "least_change_taken_as_resolved": "26%"}, "mean bond length": {"bar": "missed, with an error in a change of 2.7% among films, against a bar of 2% and 22% for predicting no change", "least_change_taken_as_resolved": "4%"}, "mean coordination number": {"bar": "missed, with an error in a change of 13% (15% among films), against a bar of 10% and 69% for predicting no change", "least_change_taken_as_resolved": "17%"}}}, "atoms_in_the_cell": {"Al": 22, "Hf": 14, "O": 61}, "density_g_per_cm3": 6.329, "youngs_modulus_gpa": 181.918, "mean_coordination": 5.556, "mean_bond_length_angstrom": 1.974, "formation_energy_ev_per_atom": -3.442, "static_dielectric_constant": 14.337, "refractive_index": 1.891, "tauc_gap_ev": 5.833, "bulk_modulus_gpa": 151.151, "shear_modulus_gpa": 70.0, "electronic_dielectric_constant": 3.5, "hse06_gap_between_levels_at_gamma_ev": 5.155, "failures": [], "structure_from_the_learned_potential": {"cubic_cell_side_angstrom": 10.234, "positions_angstrom": {"Al": [[7.545, 1.886, 9.168], [10.16, 7.847, 0.95], [5.258, 7.983, 5.059], [9.832, 0.507, 9.484], [2.649, 7.808, 2.639], [7.957, 9.811, 1.317], [9.849, 4.875, 5.97], [1.512, 4.015, 3.354], [7.412, 6.258, 5.092], [0.01, 6.234, 3.46], [9.971, 3.056, 8.276], [7.227, 3.381, 6.212], [8.281, 3.532, 3.67], [7.64, 8.904, 6.899], [4.404, 1.13, 9.596], [2.732, 3.797, 6.228], [4.694, 3.564, 8.178], [5.073, 9.174, 1.373], [0.37, 8.337, 8.234], [2.195, 1.282, 4.148], [1.852, 10.156, 1.31], [2.144, 1.126, 8.368]], "Hf": [[4.674, 8.489, 8.295], [9.813, 1.364, 6.073], [6.088, 3.211, 1.379], [1.915, 5.798, 8.79], [2.402, 6.725, 5.686], [4.625, 6.056, 0.174], [2.522, 2.875, 0.831], [7.463, 6.503, 1.919], [4.157, 5.499, 3.34], [7.318, 5.539, 8.396], [7.165, 0.688, 3.975], [9.332, 4.144, 0.563], [4.881, 0.847, 6.295], [9.896, 9.014, 4.19]], "O": [[8.52, 5.822, 6.633], [5.808, 9.664, 4.75], [4.099, 7.81, 6.458], [5.535, 4.372, 9.687], [7.959, 5.711, 0.065], [5.912, 6.594, 4.004], [0.945, 8.346, 2.538], [8.118, 0.33, 10.0], [5.001, 9.722, 9.963], [5.912, 6.926, 8.805], [1.791, 2.916, 4.762], [0.656, 7.349, 9.686], [3.55, 7.611, 4.133], [4.529, 2.063, 0.969], [8.903, 8.374, 7.936], [3.587, 0.657, 4.874], [0.718, 3.643, 1.791], [9.904, 6.183, 1.707], [1.908, 1.283, 2.419], [4.105, 2.69, 6.603], [7.788, 2.617, 0.615], [3.403, 7.267, 9.351], [6.187, 4.294, 7.256], [0.86, 0.22, 4.865], [5.82, 1.926, 8.705], [0.179, 2.205, 9.848], [3.365, 4.825, 7.736], [1.788, 5.797, 3.587], [1.145, 2.244, 7.289], [6.796, 7.588, 6.059], [6.715, 2.47, 3.153], [8.085, 4.481, 2.227], [8.755, 10.064, 2.906], [5.614, 5.091, 1.92], [5.775, 7.542, 1.255], [0.297, 4.616, 9.053], [6.687, 1.773, 5.794], [3.425, 6.539, 1.785], [1.28, 5.009, 6.45], [9.173, 3.328, 6.519], [6.384, 10.109, 2.106], [8.405, 8.142, 1.152], [8.587, 9.851, 5.593], [0.791, 10.084, 8.237], [3.602, 5.071, 5.221], [3.646, 0.205, 7.88], [8.524, 6.997, 3.781], [9.884, 4.597, 4.184], [8.897, 1.339, 7.945], [2.841, 4.785, 0.094], [7.31, 4.456, 4.827], [3.222, 3.774, 2.637], [2.506, 0.771, 10.162], [3.311, 2.551, 9.015], [3.333, 9.223, 1.849], [8.272, 3.632, 8.797], [6.142, 9.666, 7.425], [0.254, 9.704, 0.603], [8.919, 2.021, 4.372], [0.487, 7.347, 4.949], [1.577, 7.41, 7.37]]}}, "structure_relaxed_by_dft": {"cubic_cell_side_angstrom": 10.22, "positions_angstrom": {"Al": [[7.542, 1.88, 9.148], [10.124, 7.815, 0.945], [5.255, 7.973, 5.047], [9.828, 0.493, 9.488], [2.598, 7.74, 2.65], [7.914, 9.784, 1.321], [9.854, 4.883, 5.939], [1.496, 4.022, 3.351], [7.42, 6.257, 5.089], [0.043, 6.275, 3.423], [9.959, 3.055, 8.26], [7.233, 3.389, 6.216], [8.27, 3.529, 3.658], [7.626, 8.897, 6.899], [4.398, 1.139, 9.581], [2.737, 3.79, 6.215], [4.699, 3.569, 8.156], [5.025, 9.155, 1.39], [0.377, 8.315, 8.222], [2.182, 1.274, 4.145], [1.868, 10.167, 1.29], [2.141, 1.134, 8.351]], "Hf": [[4.659, 8.481, 8.296], [9.802, 1.371, 6.054], [6.085, 3.212, 1.365], [1.912, 5.789, 8.778], [2.424, 6.715, 5.689], [4.625, 6.05, 0.163], [2.516, 2.885, 0.819], [7.44, 6.487, 1.927], [4.159, 5.485, 3.327], [7.314, 5.549, 8.38], [7.149, 0.695, 3.966], [9.321, 4.151, 0.564], [4.887, 0.844, 6.292], [9.852, 8.976, 4.212]], "O": [[8.525, 5.817, 6.622], [5.803, 9.654, 4.763], [4.107, 7.803, 6.449], [5.536, 4.357, 9.668], [7.927, 5.702, 0.064], [5.933, 6.592, 3.982], [0.856, 8.196, 2.582], [8.115, 0.325, 9.997], [4.963, 9.713, 9.967], [5.896, 6.922, 8.802], [1.786, 2.914, 4.753], [0.644, 7.322, 9.672], [3.563, 7.593, 4.119], [4.522, 2.063, 0.966], [8.892, 8.359, 7.934], [3.574, 0.651, 4.876], [0.716, 3.641, 1.783], [9.857, 6.134, 1.678], [1.907, 1.288, 2.414], [4.109, 2.69, 6.592], [7.785, 2.614, 0.605], [3.389, 7.268, 9.349], [6.176, 4.313, 7.234], [0.845, 0.221, 4.854], [5.813, 1.919, 8.682], [0.197, 2.194, 9.828], [3.377, 4.842, 7.717], [1.813, 5.814, 3.569], [1.15, 2.243, 7.272], [6.791, 7.574, 6.061], [6.696, 2.475, 3.149], [8.054, 4.467, 2.222], [8.724, 10.028, 2.908], [5.61, 5.086, 1.906], [5.758, 7.54, 1.254], [0.292, 4.612, 9.042], [6.691, 1.78, 5.793], [3.43, 6.526, 1.774], [1.292, 5.0, 6.445], [9.176, 3.332, 6.493], [6.344, 10.099, 2.109], [8.378, 8.123, 1.148], [8.563, 9.842, 5.599], [0.797, 10.062, 8.24], [3.602, 5.051, 5.202], [3.639, 0.208, 7.866], [8.534, 7.012, 3.778], [9.901, 4.615, 4.153], [8.895, 1.341, 7.935], [2.838, 4.786, 0.088], [7.33, 4.46, 4.825], [3.21, 3.775, 2.626], [2.514, 0.784, 10.136], [3.31, 2.566, 8.995], [3.267, 9.174, 1.855], [8.254, 3.629, 8.761], [6.137, 9.656, 7.435], [0.279, 9.669, 0.628], [8.911, 2.019, 4.345], [0.497, 7.33, 4.987], [1.595, 7.402, 7.37]]}}, "run_times": ["melt and quench on the learned potential PET-MAD-S 1.6 (with VASP's single points, to correct its pressure), 4 runs (97 atoms): 3,658 to 5,774 s each on 4 vCPUs (Intel Xeon).", "r²SCAN+rVV10 relaxation in VASP, 6 runs (97 atoms): 252 to 741 s each on 16 vCPUs (AMD EPYC, Intel Xeon).", "r²SCAN response to a field in VASP, 4 runs (97 atoms): 584 to 1,893 s each on 16 vCPUs (AMD EPYC, Intel Xeon).", "r²SCAN+rVV10 force constants in VASP, 4 runs (97 atoms): 416 to 608 s each on 16 vCPUs (AMD EPYC, Intel Xeon).", "r²SCAN+rVV10 elastic constants in VASP, 6 runs (97 atoms): 645 to 1,373 s each on 16 vCPUs (AMD EPYC, Intel Xeon).", "HSE06 levels in VASP, 4 runs (97 atoms): 119 to 187 s each on 16 vCPUs (AMD EPYC).", "r²SCAN optical spectrum in VASP, 4 runs (97 atoms): 352 to 665 s each on 16 vCPUs (AMD EPYC, Intel Xeon).", "melt and quench on the learned potential PET-MAD-S 1.6, 2 runs (97 atoms): 4,999 to 6,193 s each on 4 vCPUs (AMD EPYC)."]}